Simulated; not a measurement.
{"material": "V(110) on NbO(110) (niobium monoxide structure)", "family": "metal films on metallic oxides", "design": {"metal": "V(110)", "substrate": "NbO(110)"}, "interface": "V(110) on NbO(110) (niobium monoxide structure)", "metal_structure": "bcc", "model": "A clean film on a clean face, at 0 K. It is strained to a common cell with at least six of its atoms to a layer, and never to a smaller one or a multiple of that, even where the two lattices match, so it usually meets the face at many different sites. The work of adhesion is the work to part them, or twice the metal's surface energy if that is less. The contact angle follows from it by the Young–Dupré equation.", "method": "r²SCAN+rVV10 with PAW at 450 eV, in the DFT code. The learned potential PET-MAD searched for the face's reconstruction and the film's placing, and DFT relaxed the lowest that it found, with the ceramic's lower half held and the film's outer layers rigid. There is no dipole correction. Each material's crystal and surface energy, and an insulator's band edges, were calculated once beforehand, and aren't among this design's timed runs.", "check_against_measurements": {"summary": "No measurement of wetting was found for these crystals, so the values are unchecked. On insulating oxides and halides, the same method's changes were 0.73 J/m² off, against 0.84 for predicting none.", "properties": {}}, "caution": "Some of these results are doubtful; see the notes after them.", "work_of_adhesion_J_per_m2": 4.13, "work_to_part_J_per_m2": 4.13, "work_to_part_before_sides_relax_J_per_m2": 5.1, "work_to_part_by_PET_MAD_J_per_m2": 3.73, "given_back_as_sides_relax_J_per_m2": {"film": 0.47, "ceramic": 0.5}, "contact_angle_degrees": 66, "metal_surface_energy_J_per_m2": 2.92, "ceramic_surface_energy_mean_of_both_faces_J_per_m2": 2.82, "first_layer_above_highest_ceramic_atom_angstrom": 1.51, "first_layer_to_nearest_ceramic_atom": {"V–Nb": {"least_angstrom": 2.28, "mean_angstrom": 2.84, "film_atoms": 12, "film_atoms_near_the_least": 4, "near_means_within_angstrom": 0.35}, "V–O": {"least_angstrom": 2.02, "mean_angstrom": 2.52, "film_atoms": 12, "film_atoms_near_the_least": 8, "near_means_within_angstrom": 0.35}}, "in_the_top_angstrom_of_a_cell_of_the_bare_face": "1 Nb and 1 O", "area_angstrom2": 75.1, "film_principal_strains": [0.0, 0.0], "angle_as_laid_between_film_shortest_in_plane_bond_and_face_shortest_repeat_degrees": 35.3, "k_mesh": [4, 3, 1], "crystals": ["NbO is indexed in Pm-3m, with a = 4.208 Å, as DFT relaxed it. It started from the Crystallography Open Database's entry 1010410, which PET-MAD relaxed first."], "structure_relaxed_by_PET_MAD": {"cell_angstrom": [[-5.952, 4.208, 0.0], [-5.952, -8.417, 0.0], [0.0, 0.0, 26.537]], "elements": ["Nb", "Nb", "Nb", "Nb", "Nb", "Nb", "O", "O", "O", "O", "O", "O", "Nb", "Nb", "Nb", "O", "O", "O", "Nb", "Nb", "Nb", "Nb", "Nb", "Nb", "O", "O", "O", "O", "O", "O", "Nb", "Nb", "Nb", "O", "O", "O", "Nb", "Nb", "Nb", "Nb", "Nb", "Nb", "O", "O", "O", "O", "O", "O", "Nb", "Nb", "Nb", "O", "O", "O", "V", "V", "V", "V", "V", "V", "V", "V", "V", "V", "V", "V", "V", "V", "V", "V", "V", "V", "V", "V", "V", "V", "V", "V", "V", "V", "V", "V", "V", "V", "V", "V", "V", "V", "V", "V", "V", "V", "V", "V", "V", "V", "V", "V", "V", "V", "V", "V"], "positions_angstrom": [[-4.476, -6.314, 5.609], [-4.476, 2.104, 5.609], [-4.476, -2.105, 5.609], [-7.428, -2.103, 5.612], [-7.428, -6.312, 5.612], [-7.428, 2.105, 5.612], [-7.453, -4.209, 5.503], [-1.502, -0.0, 5.503], [-7.453, -0.0, 5.503], [-10.401, -4.209, 5.5], [-4.45, -0.001, 5.5], [-4.45, -4.209, 5.5], [-8.928, -4.21, 6.93], [-2.976, -0.001, 6.93], [-8.928, -0.001, 6.93], [-5.951, -2.105, 7.029], [-5.951, -6.314, 7.029], [-5.951, 2.103, 7.029], [-7.44, -2.104, 8.488], [-7.44, -6.313, 8.488], [-1.488, -2.104, 8.488], [-4.464, -6.313, 8.488], [-4.464, 2.104, 8.488], [-4.464, -2.104, 8.488], [-10.416, -4.208, 8.488], [-4.464, -0.0, 8.488], [-4.464, -4.208, 8.488], [-7.44, -4.208, 8.488], [-1.488, -0.0, 8.488], [-7.44, -0.0, 8.488], [-5.951, -4.215, 9.981], [0.017, -0.061, 9.972], [-5.965, 0.05, 9.972], [-8.928, -2.104, 9.982], [-2.926, 2.095, 10.02], [-3.027, -2.092, 10.02], [-10.355, -2.094, 11.554], [-4.481, 2.109, 11.463], [-4.539, -2.08, 11.639], [-7.501, -2.107, 11.557], [-7.36, -6.328, 11.635], [-1.47, -2.105, 11.465], [-7.408, -4.212, 11.416], [-1.4, -0.008, 11.435], [-7.402, -0.0, 11.469], [-10.459, -4.202, 11.48], [-4.553, 0.015, 11.442], [-4.497, -4.197, 11.419], [-8.878, -4.335, 12.875], [-2.971, -0.001, 12.804], [-8.974, 0.125, 12.876], [-6.109, -2.05, 13.157], [-5.793, -6.372, 13.16], [-5.951, 2.083, 12.929], [-12.634, -1.004, 14.544], [-10.139, -1.779, 14.451], [-13.661, 1.786, 14.456], [-14.258, -2.914, 14.772], [-11.846, -3.728, 14.544], [-15.309, -0.256, 15.113], [-15.498, -5.49, 14.774], [-13.095, -5.995, 14.521], [-16.657, -2.413, 14.529], [-11.172, 1.011, 14.548], [-14.449, -8.145, 15.109], [-17.919, -4.679, 14.537], [-13.12, 0.38, 16.745], [-10.68, -0.372, 16.747], [-8.114, -1.13, 16.826], [-14.618, -1.753, 16.861], [-12.17, -2.429, 16.709], [-9.734, -3.069, 16.824], [-16.124, -3.857, 16.754], [-13.634, -4.549, 16.762], [-11.238, -5.249, 16.765], [-17.584, -5.977, 16.708], [-15.136, -6.66, 16.859], [-12.56, -7.368, 16.762], [-12.645, -1.048, 18.933], [-10.165, -1.75, 18.933], [-13.637, 1.757, 18.933], [-14.133, -3.153, 18.933], [-11.653, -3.854, 18.933], [-15.125, -0.347, 18.933], [-15.621, -5.257, 18.933], [-13.141, -5.958, 18.933], [-16.613, -2.451, 18.933], [-11.157, 1.056, 18.933], [-14.629, -8.063, 18.933], [-18.101, -4.556, 18.933], [-13.141, 0.354, 21.037], [-10.661, -0.347, 21.037], [-8.182, -1.048, 21.037], [-14.629, -1.75, 21.037], [-12.149, -2.451, 21.037], [-9.669, -3.153, 21.037], [-16.117, -3.854, 21.037], [-13.637, -4.556, 21.037], [-11.157, -5.257, 21.037], [-17.605, -5.958, 21.037], [-15.125, -6.66, 21.037], [-12.645, -7.361, 21.037]]}, "structure_relaxed_by_DFT": {"cell_angstrom": [[-5.952, 4.208, 0.0], [-5.952, -8.417, 0.0], [0.0, 0.0, 26.537]], "elements": ["Nb", "Nb", "Nb", "Nb", "Nb", "Nb", "O", "O", "O", "O", "O", "O", "Nb", "Nb", "Nb", "O", "O", "O", "Nb", "Nb", "Nb", "Nb", "Nb", "Nb", "O", "O", "O", "O", "O", "O", "Nb", "Nb", "Nb", "O", "O", "O", "Nb", "Nb", "Nb", "Nb", "Nb", "Nb", "O", "O", "O", "O", "O", "O", "Nb", "Nb", "Nb", "O", "O", "O", "V", "V", "V", "V", "V", "V", "V", "V", "V", "V", "V", "V", "V", "V", "V", "V", "V", "V", "V", "V", "V", "V", "V", "V", "V", "V", "V", "V", "V", "V", "V", "V", "V", "V", "V", "V", "V", "V", "V", "V", "V", "V", "V", "V", "V", "V", "V", "V"], "positions_angstrom": [[-4.476, -6.314, 5.609], [-4.476, 2.104, 5.609], [-4.476, -2.105, 5.609], [-7.428, -2.103, 5.612], [-7.428, -6.312, 5.612], [-7.428, 2.105, 5.612], [-7.453, -4.209, 5.503], [-1.502, -0.0, 5.503], [-7.453, -0.0, 5.503], [-10.401, -4.209, 5.5], [-4.45, -0.001, 5.5], [-4.45, -4.209, 5.5], [-8.928, -4.21, 6.93], [-2.976, -0.001, 6.93], [-8.928, -0.001, 6.93], [-5.951, -2.105, 7.029], [-5.951, -6.314, 7.029], [-5.951, 2.103, 7.029], [-7.44, -2.104, 8.488], [-7.44, -6.313, 8.488], [-1.488, -2.104, 8.488], [-4.464, -6.313, 8.488], [-4.464, 2.104, 8.488], [-4.464, -2.104, 8.488], [-10.416, -4.208, 8.488], [-4.464, 0.0, 8.488], [-4.464, -4.208, 8.488], [-7.44, -4.208, 8.488], [-1.488, 0.0, 8.488], [-7.44, 0.0, 8.488], [-5.953, -4.209, 9.983], [0.019, -0.023, 9.966], [-5.972, 0.016, 9.966], [-8.928, -2.105, 9.97], [-2.935, 2.095, 10.002], [-3.018, -2.099, 10.001], [-10.35, -2.081, 11.527], [-4.465, 2.103, 11.46], [-4.554, -2.09, 11.675], [-7.506, -2.133, 11.525], [-7.357, -6.332, 11.676], [-1.489, -2.108, 11.46], [-7.411, -4.214, 11.404], [-1.392, -0.018, 11.424], [-7.41, -0.02, 11.439], [-10.449, -4.193, 11.439], [-4.561, 0.013, 11.425], [-4.494, -4.207, 11.403], [-8.907, -4.361, 12.871], [-2.977, -0.006, 12.744], [-8.954, 0.146, 12.871], [-6.133, -2.068, 13.145], [-5.778, -6.354, 13.143], [-5.954, 2.093, 12.921], [-12.636, -0.988, 14.535], [-10.179, -1.808, 14.448], [-13.643, 1.801, 14.445], [-14.288, -2.918, 14.771], [-11.912, -3.739, 14.535], [-15.325, -0.13, 15.108], [-15.485, -5.508, 14.772], [-13.121, -6.062, 14.519], [-16.65, -2.36, 14.521], [-11.184, 0.979, 14.536], [-14.447, -8.295, 15.108], [-17.86, -4.687, 14.538], [-13.124, 0.369, 16.718], [-10.703, -0.38, 16.719], [-8.132, -1.118, 16.816], [-14.647, -1.77, 16.825], [-12.2, -2.444, 16.679], [-9.747, -3.101, 16.816], [-16.144, -3.877, 16.742], [-13.639, -4.547, 16.734], [-11.243, -5.277, 16.73], [-17.58, -5.985, 16.678], [-15.132, -6.653, 16.824], [-12.587, -7.356, 16.73], [-12.66, -1.058, 18.837], [-10.18, -1.759, 18.837], [-13.652, 1.748, 18.837], [-14.148, -3.162, 18.837], [-11.668, -3.863, 18.837], [-15.14, -0.356, 18.837], [-15.636, -5.266, 18.837], [-13.156, -5.967, 18.837], [-16.628, -2.46, 18.837], [-11.172, 1.047, 18.837], [-14.644, -8.072, 18.837], [-18.116, -4.565, 18.837], [-13.156, 0.345, 20.942], [-10.676, -0.356, 20.942], [-8.197, -1.058, 20.942], [-14.644, -1.759, 20.942], [-12.164, -2.46, 20.942], [-9.684, -3.162, 20.942], [-16.132, -3.863, 20.942], [-13.652, -4.565, 20.942], [-11.172, -5.266, 20.942], [-17.62, -5.968, 20.942], [-15.14, -6.669, 20.942], [-12.66, -7.37, 20.942]]}, "notes_on_the_results": {"known_limit": "There is no Hubbard U, and no spin unless the metal is a magnet, so the oxide's metal ions at the cut face may be poorly described. ", "warnings": ["The ceramic's top, from which the height is taken, is at its highest O, and 0.36 Å above the bare face's. Of the atoms in its outer 1 Å, 3 of 3 O have risen by 0.15 to 0.37 Å. The rest have kept their heights within 0.1 Å."]}, "run_times": ["search of a film's placings with PET-MAD (102 atoms): 188 s on 16 vCPUs (AMD EPYC).", "r²SCAN+rVV10 relaxation of a slab, 5 runs (48 to 102 atoms): 35 to 535 s each on 16 vCPUs (AMD EPYC)."]}